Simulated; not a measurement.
{"formula": "TiVMo2", "space_group": "P4/mmm", "property": "electric field gradients and quadrupole couplings", "method": {"name": "r²SCAN", "program": "dft", "known_error": "In our tests on 74 crystals, 83 quadrupole couplings of various elements lay typically 10% from the measured ones, and within 25% four times in five, though small ones can be far off."}, "notes": ["The gradients are for atoms at rest. Vzz is the tensor's principal value of largest size. A coupling is the size of eQVzz/h, for the isotope's tabulated quadrupole moment Q (Stone, IAEA, INDC(NDS)-0833, 2021)."], "caution": "Some of these results are doubtful; see the notes after them.", "structure": {"cell": {"a": 3.086, "c": 6.294}, "sites": [["Ti", "1a", 0, 0, 0], ["V", "1b", 0, 0, 0.5], ["Mo", "2h", 0.5, 0.5, 0.2616]], "relaxed_in": "r²SCAN", "starting_structure": "a calculated one from the Alexandria database"}, "values": {"sites": {"Ti": {"Vzz_1e21_V_per_m2": 0.18, "asymmetry": 0.0, "isotope": "49Ti", "quadrupole_coupling_size_MHz": 1.08, "highest_NQR_line_MHz": 0.231}, "V": {"Vzz_1e21_V_per_m2": -0.37, "asymmetry": 0.0, "Vzz_axis": "along c", "isotope": "51V", "quadrupole_coupling_size_MHz": 0.466, "highest_NQR_line_MHz": 0.1}, "Mo": {"Vzz_1e21_V_per_m2": 0.41, "asymmetry": 0.0, "isotope": "95Mo", "quadrupole_coupling_size_MHz": 0.217, "highest_NQR_line_MHz": 0.065}}}, "ground_state": {"method": "r²SCAN", "program": "dft", "energy_above_hull_meV_per_atom": 64, "magnetic_order": "none"}, "notes_on_the_results": {"notes": ["By Löwdin's projections, V's d orbitals hold 3.92 electrons, and dxy + dx²−y² − (dxz + dyz)/2 − dz² is −0.02, with z along the axis of Vzz. These counts move charge from anions to cations, so they compare only between sites with like neighbours, and to about 0.03 electron. A positive imbalance makes Vzz more positive, but uneven p orbitals, which aren't counted, often outweigh it.", "At Ti and Mo, a coarser mesh of k-points may change the gradient by up to a quarter, or by 0.04 × 10²¹ V/m² where it is small."]}, "run_times": {"this_property": ["r²SCAN single point with electric field gradients (4 atoms, 16,224 k-points): 12 s on 16 vCPUs (AMD EPYC).", "r²SCAN single point with electric field gradients (4 atoms, 6,084 k-points): 26 s on 4 vCPUs (AMD EPYC).", "r²SCAN single point (4 atoms, 3,388 k-points): 20 s on 4 vCPUs (AMD EPYC).", "Together these used 6.3 vCPU-minutes."]}}